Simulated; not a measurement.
{"material": "amorphous Al₅₂Si₄₈ oxynitride with 24% N", "family": "silicate glasses and oxynitrides", "design": {"base": "Si", "second": "Al", "second_percent": 52, "third": null, "third_percent": 0, "fourth": null, "fourth_percent": 0, "nitrogen": 24}, "nominal_atomic_percent": {"Al": 20.36, "N": 14.6, "O": 46.24, "Si": 18.8}, "method": "One cell of this glass, which learned potentials quenched from the melt and DFT then relaxed. One cell's values scatter about the glass's. Springs kept the hot anions from pairing. So fast a quench leaves more disorder than a real glass has, and the composition may really crystallise or unmix. VASP then calculated the cells in r²SCAN+rVV10 at one k-point, without spin. A cell counts as relaxed if no force is over 0.15 eV/Å. A learned potential proposes how the ions follow a strain or a field, and directions in which it slides are pinned. That can leave one cell's modulus a fifth too high. The moduli are Voigt's averages, an upper bound. Neighbours are counted within 1.32 times the cation's usual distance to its three nearest anions, and their means are over the cations. The mean bond length averages each kind of bond's median. The formation energy is from the elements' crystals and molecules, whose runs had their own cutoff and k-meshes, with no correction. The electrons' responses are plain r²SCAN's. The spectrum is of independent electrons on a finer mesh, with the empty bands raised by HSE06's shift. Tauc's line is fitted where α is 30,000 to 200,000 per cm, and no gap is given where it ends well below the cells' lowest transitions. The index is at 633 nm, from ε∞ in a finite field, with that spectrum's dispersion.", "check_against_measurements": {"summary": "Against measurements on dense films and bulk glasses of oxides and oxynitrides, this method's mean error, and its root-mean-square error in a change, were: density 1% low and 5% (45 cases); Young's modulus 18% low and 21% (29 cases); index 1% high and 3% (34 cases); dielectric constant κ 3% low and 37% (76 cases); Tauc gap 13% low and 23% (31 cases, and 1 with no value). Over amorphous materials of all sorts, they were 1% high and 2% for 50 bond lengths, and 1% high and 13% for 53 coordination numbers. No formation energy or thermal conductivity was compared.", "properties": {"density": {"bar": "met", "least_change_taken_as_resolved": "12%"}, "Young's modulus": {"bar": "missed, with an error in a change of 21% (23% among films), against a bar of 11% and 64% for predicting no change", "least_change_taken_as_resolved": "26%"}, "refractive index": {"bar": "missed, with an error in a change of 4.1% among films, against a bar of 3.5% and 19% for predicting no change", "least_change_taken_as_resolved": "7%"}, "dielectric constant κ": {"bar": "missed, with an error in a change of 37% (45% among films), against a bar of 15% and 90% for predicting no change", "least_change_taken_as_resolved": "45%"}, "Tauc gap": {"bar": "missed, with an error in a change of 23%, against a bar of 9% and 39% for predicting no change", "least_change_taken_as_resolved": "26%"}, "mean bond length": {"bar": "missed, with an error in a change of 2.7% among films, against a bar of 2% and 22% for predicting no change", "least_change_taken_as_resolved": "4%"}, "mean coordination number": {"bar": "missed, with an error in a change of 13% (15% among films), against a bar of 10% and 69% for predicting no change", "least_change_taken_as_resolved": "17%"}}}, "atoms_in_the_cell": {"Al": 21, "N": 15, "O": 47, "Si": 19}, "density_g_per_cm3": 2.695, "youngs_modulus_gpa": 119.334, "mean_coordination": 4.1, "mean_bond_length_angstrom": 1.742, "formation_energy_ev_per_atom": -2.557, "bulk_modulus_gpa": 86.475, "shear_modulus_gpa": 46.982, "failures": [], "structure_from_the_learned_potential": {"cubic_cell_side_angstrom": 10.85, "positions_angstrom": {"Al": [[10.742, 3.797, 9.477], [10.216, 8.081, 6.395], [9.526, 0.285, 10.24], [2.522, 9.099, 10.151], [6.719, 0.853, 8.606], [1.121, 1.012, 5.122], [5.332, 1.353, 1.413], [0.5, 8.786, 0.893], [7.263, 8.083, 4.792], [1.693, 6.268, 2.399], [8.139, 3.532, 2.632], [7.793, 3.456, 9.016], [8.182, 6.437, 7.84], [3.562, 4.278, 1.342], [1.006, 8.966, 3.935], [8.634, 5.746, 5.136], [6.242, 9.13, 1.823], [6.973, 0.877, 3.462], [0.607, 3.609, 6.512], [10.598, 3.927, 3.895], [8.704, 5.771, 0.012]], "N": [[10.273, 3.085, 7.782], [10.799, 8.92, 7.866], [0.489, 7.913, 2.513], [4.653, 5.074, 7.169], [7.02, 6.384, 5.746], [9.024, 7.203, 9.403], [5.575, 0.883, 10.182], [8.386, 1.438, 9.03], [2.37, 5.634, 0.86], [6.781, 9.138, 10.749], [3.739, 0.72, 2.073], [10.092, 9.462, 10.607], [1.131, 7.734, 10.223], [6.331, 3.584, 10.114], [6.921, 6.267, 10.501]], "O": [[0.843, 5.213, 9.355], [6.938, 7.783, 8.239], [4.254, 2.745, 0.574], [6.057, 1.119, 4.899], [9.088, 6.933, 3.942], [8.947, 9.032, 5.508], [0.068, 10.424, 4.549], [9.592, 1.076, 0.896], [2.817, 3.392, 2.641], [0.127, 5.404, 2.866], [6.383, 0.032, 2.053], [1.279, 0.36, 6.7], [0.504, 5.058, 5.399], [5.125, 5.028, 1.419], [0.714, 7.763, 5.262], [4.205, 2.506, 6.224], [10.67, 0.584, 8.773], [2.117, 9.616, 0.981], [2.548, 9.543, 3.566], [5.925, 10.076, 8.298], [9.473, 6.491, 6.624], [0.273, 2.609, 5.04], [2.125, 10.233, 8.953], [6.803, 2.397, 2.529], [7.424, 4.789, 7.725], [3.209, 6.325, 9.171], [6.432, 2.03, 7.405], [7.785, 4.663, 1.348], [4.479, 7.862, 7.414], [7.019, 8.422, 3.156], [9.446, 6.759, 1.198], [4.512, 8.935, 1.865], [0.399, 2.904, 0.028], [9.085, 4.357, 9.858], [8.536, 0.385, 3.947], [6.313, 9.085, 5.896], [6.35, 3.747, 5.508], [2.542, 1.379, 4.322], [9.898, 3.042, 2.442], [2.4, 6.502, 6.678], [4.214, 9.065, 10.005], [9.341, 0.696, 6.453], [2.173, 3.778, 7.151], [1.085, 1.472, 2.168], [8.825, 4.25, 4.233], [2.448, 6.276, 3.972], [3.963, 2.888, 8.805]], "Si": [[3.704, 6.444, 7.639], [3.721, 3.556, 7.341], [10.72, 2.117, 1.319], [10.039, 6.786, 2.657], [5.853, 8.682, 7.334], [7.363, 7.759, 9.95], [9.342, 10.592, 5.122], [10.426, 8.271, 9.438], [3.309, 9.929, 2.193], [4.989, 2.568, 9.992], [6.36, 4.887, 0.437], [6.238, 5.055, 6.469], [5.487, 9.981, 9.999], [1.878, 6.14, 10.162], [9.649, 1.532, 7.837], [1.599, 6.315, 5.316], [0.886, 10.378, 7.995], [5.767, 2.267, 5.926], [2.606, 1.788, 2.78]]}}, "structure_relaxed_by_dft": {"cubic_cell_side_angstrom": 10.832, "positions_angstrom": {"Al": [[10.715, 3.791, 9.458], [10.202, 8.061, 6.387], [9.493, 0.285, 10.231], [2.523, 9.079, 10.135], [6.7, 0.862, 8.594], [1.118, 1.013, 5.116], [5.324, 1.36, 1.414], [0.495, 8.781, 0.896], [7.257, 8.068, 4.775], [1.699, 6.26, 2.398], [8.127, 3.53, 2.627], [7.764, 3.454, 8.984], [8.164, 6.434, 7.814], [3.561, 4.274, 1.36], [1.015, 8.953, 3.936], [8.633, 5.729, 5.139], [6.256, 9.11, 1.806], [6.967, 0.871, 3.445], [0.598, 3.603, 6.495], [10.585, 3.919, 3.882], [8.686, 5.759, 0.002]], "N": [[10.243, 3.08, 7.763], [10.781, 8.908, 7.856], [0.488, 7.903, 2.514], [4.637, 5.065, 7.147], [7.015, 6.384, 5.735], [9.002, 7.19, 9.384], [5.554, 0.885, 10.168], [8.364, 1.438, 9.032], [2.382, 5.626, 0.862], [6.781, 9.133, 10.728], [3.735, 0.717, 2.075], [10.072, 9.449, 10.591], [1.131, 7.724, 10.214], [6.306, 3.587, 10.093], [6.9, 6.262, 10.495]], "O": [[0.836, 5.208, 9.353], [6.924, 7.779, 8.216], [4.236, 2.745, 0.582], [6.065, 1.113, 4.89], [9.077, 6.915, 3.941], [8.932, 9.008, 5.502], [0.073, 10.403, 4.552], [9.545, 1.071, 0.91], [2.804, 3.385, 2.65], [0.14, 5.397, 2.863], [6.372, 0.031, 2.037], [1.266, 0.379, 6.699], [0.505, 5.046, 5.381], [5.128, 5.009, 1.452], [0.714, 7.753, 5.252], [4.203, 2.49, 6.212], [10.639, 0.579, 8.769], [2.125, 9.594, 0.986], [2.562, 9.511, 3.569], [5.919, 10.069, 8.279], [9.471, 6.471, 6.62], [0.263, 2.599, 5.024], [2.121, 10.223, 8.95], [6.784, 2.395, 2.516], [7.407, 4.785, 7.705], [3.211, 6.312, 9.161], [6.439, 2.053, 7.397], [7.78, 4.646, 1.335], [4.471, 7.852, 7.392], [7.043, 8.401, 3.131], [9.443, 6.731, 1.188], [4.525, 8.915, 1.851], [0.39, 2.87, 0.008], [9.061, 4.34, 9.838], [8.531, 0.375, 3.925], [6.31, 9.081, 5.87], [6.342, 3.746, 5.482], [2.544, 1.369, 4.323], [9.887, 3.051, 2.426], [2.379, 6.498, 6.683], [4.214, 9.039, 9.98], [9.3, 0.685, 6.451], [2.16, 3.771, 7.138], [1.076, 1.452, 2.167], [8.812, 4.243, 4.221], [2.459, 6.266, 3.97], [3.938, 2.881, 8.792]], "Si": [[3.698, 6.434, 7.627], [3.711, 3.548, 7.322], [10.693, 2.103, 1.315], [10.023, 6.774, 2.651], [5.841, 8.679, 7.308], [7.347, 7.745, 9.931], [9.323, 10.57, 5.115], [10.407, 8.254, 9.426], [3.318, 9.907, 2.194], [4.967, 2.571, 9.979], [6.345, 4.879, 0.444], [6.224, 5.057, 6.443], [5.478, 9.967, 9.987], [1.881, 6.131, 10.155], [9.62, 1.53, 7.83], [1.598, 6.307, 5.309], [0.881, 10.367, 7.991], [5.768, 2.267, 5.911], [2.599, 1.777, 2.779]]}}, "run_times": ["melt and quench on the learned potential PET-MAD-S 1.6 (with VASP's single points, to correct its pressure), 6 runs (100 to 102 atoms): 5,727 to 10,890 s each on 4 vCPUs (AMD EPYC).", "r²SCAN+rVV10 relaxation in VASP, 6 runs (100 to 102 atoms): 216 to 560 s each on 16 vCPUs (AMD EPYC, Intel Xeon).", "r²SCAN response to a field in VASP, 4 runs (100 to 102 atoms): 607 to 1,729 s each on 16 vCPUs (AMD EPYC, Intel Xeon).", "r²SCAN+rVV10 force constants in VASP, 4 runs (100 to 102 atoms): 378 to 461 s each on 16 vCPUs (AMD EPYC, Intel Xeon).", "r²SCAN+rVV10 elastic constants in VASP, 6 runs (100 to 102 atoms): 604 to 854 s each on 16 vCPUs (AMD EPYC, Intel Xeon).", "HSE06 levels in VASP, 4 runs (100 to 102 atoms): 104 to 137 s each on 16 vCPUs (AMD EPYC, Intel Xeon).", "r²SCAN optical spectrum in VASP, 4 runs (100 to 102 atoms): 315 to 532 s each on 16 vCPUs (AMD EPYC, Intel Xeon)."]}